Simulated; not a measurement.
{"series": "Binding of H₃SiO₄⁻, to give Fe(II) with n × silicate, at a net charge of +2 − n", "what_changes": "the number of ligands, n", "about": "These values are gathered from the members' own records, and the series may have further members that aren't given here. A pair of members is compared in the methods that have both. The methods disagree on it if two put it in opposite orders, each by more than any stated margin, and it's otherwise too close to tell if one is within that margin. Signs are counted likewise. A percentage is null where the mean size is within the margin. Agreement between methods doesn't show that they're right.", "quantities": [{"quantity": "log₁₀ K of binding, with 12 outer waters", "methods_and_checks": ["Single points in def2-TZVPD and SMD water, with any CCSD(T) in a local approximation (DLPNO) and near its basis limit, on B3LYP-D4's structures and vibrations of the lowest forms that a learned potential proposed, at 25 °C. Any CCSD(T) has ωB97M-V's outer waters. All methods share their arrangements, which scatter by about 6 kJ/mol a solute, so small differences between members may be chance. Against 553 binding constants that were measured, or follow from measured constants, ωB97M-V's values with 12 outer waters were 2.5 powers of ten off on average (50% of their mean size), with a mean error of +1.8. The other methods' average misses were: PBE0-D3(BJ) 3.3, r²SCAN-D4 2.9, CCSD(T) 2.5 (on 131). Between like-charged cases that differ only in the ion or the ligand, the 2741 changes were off by 67% of their measured mean size, and 92% of the 1754 of a power of ten or more had the right sign. Within one oxidation state, the 2708 changes were off by 67% of their measured mean size, and 92% of the 1736 of a power of ten or more had the right sign. The check of ωB97M-V, whose marks were 2 powers of ten, 50% and 85%, was missed."], "members": [{"member": "n = 1", "note": "[Fe(H₂O)₆]²⁺ + H₃SiO₄⁻ ⇌ [Fe(H₃SiO₄)(H₂O)₅]⁺ + H₂O.", "ωB97M-V": 3.8, "PBE0-D3(BJ)": 3.0, "r²SCAN-D4": 3.4}, {"member": "n = 2", "note": "[Fe(H₃SiO₄)(H₂O)₅]⁺ + H₃SiO₄⁻ ⇌ [Fe(H₃SiO₄)₂(H₂O)₄] + H₂O.", "ωB97M-V": 4.4, "PBE0-D3(BJ)": 4.4, "r²SCAN-D4": 3.9}], "agreement": {"margin": 0.5, "all methods": {"on_each_member's_sign": {"agree": 2, "disagree": 0}, "on_each_pair's_order": {"agree": 0, "disagree": 0, "too_close_to_tell": 1}}, "PBE0-D3(BJ) against ωB97M-V": {"on_each_member's_sign": {"agree": 2, "disagree": 0}, "on_each_pair's_order": {"agree": 1, "disagree": 0}, "mean_difference": -0.4, "mean_absolute_difference_as_percent_of_the_mean_size": 9.8, "mean_absolute_difference_in_changes_between_members_as_percent_of_their_mean_size": 133.3}, "r²SCAN-D4 against ωB97M-V": {"on_each_member's_sign": {"agree": 2, "disagree": 0}, "on_each_pair's_order": {"agree": 0, "disagree": 0, "too_close_to_tell": 1}, "mean_difference": -0.45, "mean_absolute_difference_as_percent_of_the_mean_size": 11.0, "mean_absolute_difference_in_changes_between_members_as_percent_of_their_mean_size": 16.7}}}, {"quantity": "log₁₀ K of binding, with no outer waters", "methods_and_checks": ["Single points in def2-TZVPD and SMD water, with any CCSD(T) in a local approximation (DLPNO) and near its basis limit, on B3LYP-D4's structures and vibrations of the lowest forms that a learned potential proposed, at 25 °C. Each species' form was chosen by ωB97M-V, allowing for outer waters, and so needn't be its lowest without them, or in another method. Against 553 binding constants that were measured, or follow from measured constants, ωB97M-V's values with no outer waters were 9.3 powers of ten off on average (185% of their mean size), with a mean error of +9.3. The other methods' average misses were: PBE0-D3(BJ) 10.0, r²SCAN-D4 10.1, LC-ωPBE-D3(BJ) 10.4, CCSD(T) 9.1 (on 188). Between like-charged cases that differ only in the ion or the ligand, the 2741 changes were off by 121% of their measured mean size, and 93% of the 1754 of a power of ten or more had the right sign. Within one oxidation state, the 2708 changes were off by 120% of their measured mean size, and 93% of the 1736 of a power of ten or more had the right sign. The check of ωB97M-V, whose marks were 2 powers of ten, 50% and 85%, was missed."], "members": [{"member": "n = 1", "note": "[Fe(H₂O)₆]²⁺ + H₃SiO₄⁻ ⇌ [Fe(H₃SiO₄)(H₂O)₅]⁺ + H₂O.", "ωB97M-V": 10.6, "PBE0-D3(BJ)": 11.2, "r²SCAN-D4": 11.9, "LC-ωPBE-D3(BJ)": 10.8}, {"member": "n = 2", "note": "[Fe(H₃SiO₄)(H₂O)₅]⁺ + H₃SiO₄⁻ ⇌ [Fe(H₃SiO₄)₂(H₂O)₄] + H₂O.", "ωB97M-V": 7.0, "PBE0-D3(BJ)": 7.2, "r²SCAN-D4": 7.9, "LC-ωPBE-D3(BJ)": 7.4}], "agreement": {"margin": 0.5, "all methods": {"on_each_member's_sign": {"agree": 2, "disagree": 0}, "on_each_pair's_order": {"agree": 1, "disagree": 0}}, "PBE0-D3(BJ) against ωB97M-V": {"on_each_member's_sign": {"agree": 2, "disagree": 0}, "on_each_pair's_order": {"agree": 1, "disagree": 0}, "mean_difference": 0.4, "mean_absolute_difference_as_percent_of_the_mean_size": 4.5, "mean_absolute_difference_in_changes_between_members_as_percent_of_their_mean_size": 11.1}, "r²SCAN-D4 against ωB97M-V": {"on_each_member's_sign": {"agree": 2, "disagree": 0}, "on_each_pair's_order": {"agree": 1, "disagree": 0}, "mean_difference": 1.1, "mean_absolute_difference_as_percent_of_the_mean_size": 12.5, "mean_absolute_difference_in_changes_between_members_as_percent_of_their_mean_size": 11.1}, "LC-ωPBE-D3(BJ) against ωB97M-V": {"on_each_member's_sign": {"agree": 2, "disagree": 0}, "on_each_pair's_order": {"agree": 1, "disagree": 0}, "mean_difference": 0.3, "mean_absolute_difference_as_percent_of_the_mean_size": 3.4, "mean_absolute_difference_in_changes_between_members_as_percent_of_their_mean_size": 5.6}}}, {"quantity": "the product's shortest bond from the centre to that ligand, in Å", "methods_and_checks": ["B3LYP-D4 in C-PCM water, with no outer waters. Each species' form was chosen by ωB97M-V, allowing for outer waters, and so needn't be its lowest without them, or in another method."], "members": [{"member": "n = 1", "note": "In [Fe(H₃SiO₄)(H₂O)₅]⁺.", "B3LYP-D4": 1.969}, {"member": "n = 2", "note": "In [Fe(H₃SiO₄)₂(H₂O)₄].", "B3LYP-D4": 1.988}]}]}